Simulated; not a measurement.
{"formula": "Ca6InGa2", "space_group": "Immm", "property": "electric field gradients and quadrupole couplings", "method": {"name": "r²SCAN", "program": "dft", "known_error": "These runs use the DFT code's usual PAW data, as the ground state did."}, "notes": ["The gradients are for atoms at rest. Vzz is the tensor's principal value of largest size. A coupling is the size of eQVzz/h, for the isotope's tabulated quadrupole moment Q (Stone, IAEA, INDC(NDS)-0833, 2021). A site's number counts its element's sites in the structure's order.", "Spin–orbit coupling is left out, which can move the gradients at and beside In. In our tests it moved some heavy elements' by next to nothing, and Bi's in Bi₂Se₃ by over half.", "The gradients are those of the magnetic state, whose order, uneven filling of the orbitals or slight distortion can give a site a gradient or an asymmetry that the structure's symmetry forbids. Where it makes a site's atoms differ, the largest is given. An NQR line leaves out the hyperfine field of that order, which would split it."], "caution": "Some of these results are doubtful; see the notes after them.", "structure": {"cell": {"a": 9.996, "b": 10.159, "c": 11.15}, "sites": [["Ca", "8l", 0, 0.1909, 0.2495], ["Ca", "8m", 0.3148, 0, 0.336], ["Ca", "8n", 0.2817, 0.1808, 0], ["In", "2a", 0, 0, 0], ["In", "2c", 0.5, 0.5, 0], ["Ga", "4g", 0, 0.32, 0], ["Ga", "4j", 0.5, 0, 0.1145]], "relaxed_in": "r²SCAN", "starting_structure": "a calculated one from the Alexandria database"}, "values": {"sites": {"Ca1": {"Vzz_1e21_V_per_m2": 3.19, "asymmetry": 0.84, "isotope": "43Ca", "quadrupole_coupling_size_MHz": 3.15, "highest_NQR_line_MHz": 0.624}, "Ca2": {"Vzz_1e21_V_per_m2": -0.98, "asymmetry": 0.64, "isotope": "43Ca", "quadrupole_coupling_size_MHz": 0.963, "highest_NQR_line_MHz": 0.198}, "Ca3": {"Vzz_1e21_V_per_m2": -3.29, "asymmetry": 0.35, "isotope": "43Ca", "quadrupole_coupling_size_MHz": 3.25, "highest_NQR_line_MHz": 0.687}, "In1": {"Vzz_1e21_V_per_m2": 8.4, "asymmetry": 0.79, "isotope": "115In", "quadrupole_coupling_size_MHz": 157, "highest_NQR_line_MHz": 24.8}, "In2": {"Vzz_1e21_V_per_m2": -3.69, "asymmetry": 0.51, "isotope": "115In", "quadrupole_coupling_size_MHz": 68.9, "highest_NQR_line_MHz": 11.2}, "Ga1": {"Vzz_1e21_V_per_m2": 9.19, "asymmetry": 0.01, "Vzz_axis": "along b (towards a neighbouring In)", "isotope": "69Ga", "quadrupole_coupling_size_MHz": 38.0, "highest_NQR_line_MHz": 19.0}, "Ga2": {"Vzz_1e21_V_per_m2": -4.72, "asymmetry": 0.0, "Vzz_axis": "along c (towards a neighbouring Ga)", "isotope": "69Ga", "quadrupole_coupling_size_MHz": 19.5, "highest_NQR_line_MHz": 9.77}}}, "ground_state": {"method": "r²SCAN", "program": "dft", "energy_above_hull_meV_per_atom": 34, "magnetic_order": "ferromagnetic", "kind_of_order_is_decided_in_this_method": false}, "notes_on_the_results": {"notes": ["At Ca1, Ca2, Ca3, In1 and In2, a coarser mesh of k-points may change the gradient by up to a quarter, or by 0.04 × 10²¹ V/m² where it is small.", "Where the asymmetry is near 1, Vzz's sign and axis say little.", "The remaining notes are on the crystal's structure and ground state.", "The magnetic order is undecided, since no order with opposed spins was tried. DFT often gives a metal weak moments that the real one lacks, so this one's may not be real."]}, "run_times": {"this_property": ["r²SCAN single point with electric field gradients (18 atoms, 7×7×7 k-mesh, spin-polarised): 2.3 min on 16 vCPUs (Intel Xeon).", "r²SCAN single point with electric field gradients on a coarser k-mesh as a check (18 atoms, 192 k-points, spin-polarised): 2.0 min on 16 vCPUs (Intel Xeon).", "Together these used 69 vCPU-minutes."]}}